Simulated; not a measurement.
{"formula": "TmCrO3", "space_group": "Pnma", "property": "dielectric response", "method": {"name": "r²SCAN+U (U = 1 eV on Cr) finite displacements for the vibrations and the Born charges, by forces and Berry phases, and HSE06 perturbation theory for the electronic permittivity, at 0 K, in its magnetic order", "program": "our DFT code", "known_error": "In our tests of this method on magnetic insulators in which HSE06 gave a value, most of them with a U, the electronic permittivity was typically 5% from the measured one (12 crystals, whose mean errors reached 10%), and the static one typically 7% (15, many measured at room temperature, whose mean errors reached 21%), but no tested crystal had 4f in the core."}, "notes": ["The indices and the reflectance, at normal incidence, hold well below the gap and above the vibrations, and the polarisability is by Clausius and Mossotti's relation. A single permittivity is a mean over directions, and the single index and the reflectance follow from the mean electronic permittivity. The principal indices are listed lowest first, and the birefringence is their spread.", "Tensors have x along a and y in the plane of a and b, and a Born tensor is that of the atom at its site's listed position, with a row for each direction of the field. An element's sites are numbered in the structure's order.", "The listed frequencies are harmonic, at Γ and transverse, with each degenerate set given once. Stability away from Γ wasn't calculated.", "The remaining notes are on the crystal's structure and ground state.", "Tm is calculated as trivalent, with its 4f electrons held in the core, so their moment and levels are left out. Its PAW file is pslibrary's, regenerated with an added f projector that was set by agreement with VASP.", "Tm's empty 4f level may really lie below the conduction band, and narrow the gap.", "In our tests on oxides, the gap in r²SCAN with a U missed measured ones by 0.5 eV on average, and was about as often too wide as too narrow.", "r²SCAN+U can choose the wrong magnetic order, or give one to a crystal that really has none."], "caution": "Some of these results are doubtful; see the notes after them.", "values": {"static_permittivity": 15.4, "electronic_permittivity": 4.57, "ionic_permittivity": 10.9, "refractive_index": 2.14, "principal_refractive_indices": [2.118, 2.135, 2.158], "birefringence": 0.04, "reflectance_below_the_gap": 0.131, "electronic_polarisability_Å3_per_formula_unit": 6.89, "static_permittivity_tensor": [[13.9, 0, 0], [0, 16.6, 0], [0, 0, 15.8]], "electronic_permittivity_tensor": [[4.65, 0, 0], [0, 4.49, 0], [0, 0, 4.56]], "born_charges_e": [{"site": "Tm", "mean": 3.84, "tensor": [[3.96, 0, 0.17], [0, 3.61, 0], [0.2, 0, 3.97]]}, {"site": "Cr", "mean": 3.34, "tensor": [[3.46, -0.09, -0.08], [-0.18, 3.31, -0.23], [0.25, 0.25, 3.24]]}, {"site": "O1", "mean": -2.4, "tensor": [[-1.85, 0, -0.39], [0, -3.13, 0], [-0.32, 0, -2.22]]}, {"site": "O2", "mean": -2.39, "tensor": [[-2.79, 0.17, 0.59], [0.15, -1.89, -0.04], [0.6, -0.11, -2.49]]}], "infrared_active_frequencies_cm-1": [120, 136, 165, 184, 208, 214, 290, 324, 335, 339, 352, 371, 377, 385, 414, 435, 461, 486, 506, 535, 548, 557, 563, 579, 582], "permittivity_that_each_adds": [0.1, 0.02, 2.33, 1.96, 0.05, 0.89, 0.12, 0.01, 0.04, 0.4, 0.49, 0.01, 0.05, 0.09, 1.02, 0.24, 0.68, 0.79, 0.47, 0.01, 0.0, 0.3, 0.45, 0.08, 0.25], "other_optical_frequencies_cm-1": [83, 110, 114, 121, 134, 138, 167, 184, 257, 263, 284, 297, 324, 341, 354, 376, 389, 412, 444, 448, 490, 506, 514, 544, 562, 563, 567, 572, 578, 676, 692, 707], "highest_polar_longitudinal_frequency_cm-1": 738}, "structure": {"cell": {"a": 5.503, "b": 7.476, "c": 5.169}, "sites": [["Tm", "4c", 0.072, 0.25, 0.4791], ["Cr", "4a", 0, 0, 0], ["O", "4c", 0.4578, 0.25, 0.6168], ["O", "8d", 0.1955, 0.5589, 0.6896]], "relaxed_in": "r²SCAN+U (U = 1 eV on Cr)", "starting_structure": "a calculated one from the Materials Project"}, "ground_state": {"method": "r²SCAN+U", "program": "our DFT code", "energy_above_hull_meV_per_atom": 0, "magnetic_order_without_4f_moments": "antiferromagnetic"}, "notes_on_the_results": {"notes": ["Perturbation theory here doesn't take r²SCAN with spin, so the electronic permittivity is HSE06's, on the same structure. The field's k-mesh was a little too coarse. So HSE06's response is corrected by half of the change that PBEsol+U shows from that mesh to a converged one, since HSE06's electronic permittivity changed by about that share in our tests. Uncorrected, the mean electronic permittivity is 4.54.", "Of the 10.9 that the ions add to the mean permittivity, 2.33 comes from the vibration at 165 cm⁻¹ (kinetic energy 48% O, 28% Tm and 24% Cr), 1.96 from that at 184 cm⁻¹ (35% O, 34% Tm and 31% Cr) and 1.02 from that at 414 cm⁻¹ (54% O and 45% Cr). The polar vibrations' mean frequency, weighted by what each adds and taken over inverse squares, is 235 cm⁻¹.", "The lowest optical vibration's kinetic energy is 84% Tm and 11% O, and the highest one's 100% O.", "The structure's symmetry forbids piezoelectricity.", "For comparison, the crystal was relaxed again and calculated wholly in PBEsol, with a U of 2.8 eV on Cr. Its volume there is 1.0% smaller. Its gap on the k-mesh is then 2.69 eV. That gives a mean electronic permittivity of 5.39 and a static one of 16.2, with the lowest vibration at 80 cm⁻¹. That relaxation, and any run in PBEsol with phonons or Berry phases, count in this record's times, but not in its values.", "The remaining notes are on the crystal's structure and ground state.", "Learned potentials relaxed some other structures of this formula and put them higher, and DFT didn't calculate them, so one may still be lower."]}, "run_times": {"this_property": ["Our DFT code, r²SCAN+U finite-difference Γ-point phonons with their ground state (20 atoms, 54 k-points, spin-polarised): 9.4 min on 16 vCPUs (AMD EPYC).", "Our DFT code, r²SCAN+U single point with Berry-phase polarisation (20 atoms, 60 k-points, spin-polarised): 22 s on 4 vCPUs (AMD EPYC).", "Our DFT code, r²SCAN+U single point with Berry-phase polarisation, 17 runs (20 atoms, 60 k-points, spin-polarised): 16 to 24 s each on 16 vCPUs (AMD EPYC), summing to 5.3 min.", "Our DFT code, HSE06 single point (20 atoms, 18 k-points, spin-polarised): 93 s on 16 vCPUs (AMD EPYC).", "Our DFT code, HSE06 DFPT permittivity and Born charges with their ground state (20 atoms, 18 k-points, spin-polarised): 13 min on 16 vCPUs (AMD EPYC).", "Our DFT code, PBEsol+U single point (20 atoms, 54 k-points, spin-polarised): 28 s on 4 vCPUs (AMD EPYC).", "Our DFT code, PBEsol+U single point, 2 runs (20 atoms, 200 k-points, spin-polarised): 18 to 20 s each on 16 vCPUs (AMD EPYC).", "Our DFT code, PBEsol+U single point with band energies, 4 runs (20 atoms, 200 k-points, spin-polarised): from 27 s to 32 s (both of those: bands at 56 k-points) on 16 vCPUs, summing to 2.0 min.", "Our DFT code, PBEsol+U DFPT permittivity and Born charges with their ground state, 2 runs (20 atoms, spin-polarised): 54 s (18 k-points) and 4.7 min (72 k-points, 288-point k-mesh for the field's response in a reduced basis) on 16 vCPUs (AMD EPYC).", "Our DFT code, PBEsol+U relaxation (20 atoms, 54 k-points, spin-polarised, 7 steps): 43 s on 16 vCPUs (AMD EPYC).", "Our DFT code, PBEsol+U DFPT Γ-point phonons, permittivity and Born charges with their ground state (20 atoms, 72 k-points, 288-point k-mesh for the field's response in a reduced basis, spin-polarised): 16 min on 16 vCPUs (AMD EPYC).", "Together these used 15 vCPU-hours."]}}